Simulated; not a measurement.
{"material": "amorphous La₃₀Zr₂₉Al₂₄Hf₁₇ oxide", "nominal_atomic_percent": {"Al": 8.79, "Hf": 6.23, "La": 10.99, "O": 63.37, "Zr": 10.62}, "how_its_cells_were_made": "The learned potential PET-MAD-S 1.6 cooled 6 melts of about 101 atoms (starting temperature 3800 to 4500 K) at 84 to 98 K/ps, with its pressure corrected to DFT's, to 45% of their starting temperature, and then to 300 K in a few ps. VASP, in r²SCAN+rVV10 without spin, then relaxed each glass's atoms and volume at 0 K. Springs kept the hot anions from pairing. So fast a quench leaves more disorder than a real glass has, and the composition may really crystallise or unmix.", "cells": 6, "density": {"method": "The volume that VASP's r²SCAN+rVV10 gave after the learned potential's quench.", "known_error": "It was 4% from the measured density (root mean square) in 45 oxide glasses and dense films.", "g_per_cm3": 5.98}, "thermal_conductivity": {"method": "Calculated by the harmonic theory of Allen and Feldman, in r²SCAN+rVV10 without spin, by our plane-wave PAW DFT code. That relaxed each cell's atoms again at its volume, to 0.003 eV/Å, and found its force constants by perturbation theory, at 500 eV and Γ. They were interpolated to 4×4×4 wavevectors, with the long-ranged forces of the Born charges. A mode's diffusivity sums its couplings to the others by the heat flux, and we gave that sum's delta function a Gaussian's standard deviation of 1.1 meV, which is four spacings of the lower half of the modes. The modes have Bose–Einstein statistics, and the structure is frozen at every temperature. Anharmonicity, the long free paths of sound waves, any electrons' heat and a film's interfaces are left out.", "known_error": "It usually reads low, and it failed its check on films. For about 55 bulk oxide glasses at room temperature, it gave a median 0.8 of the measured value, and 0.65 to 1.1 for eight in ten. About a quarter of those were measured as diffusivities, which we multiplied by our own heat capacities. For 19 oxide and nitride films the median was 0.8 too, but that range was 0.5 to 1.6, and it predicted the changes between one laboratory's films no better than assuming none. In–Zn and In–Ga–Zn oxides read 0.45 to 0.75, and no oxide of Hf or Zr could be checked. Other temperatures are nearly unchecked, and the cold values can be much lower still, as Si₃N₄'s was at 100 K.", "numerical_tests": "In tests on three to fourteen oxide cells each, other k-points, a higher cutoff or HSE06 moved the value at 300 K by under 2%. Twice the atoms moved Al₂O₃'s by 2%, and SiO₂'s by −1 ± 8%. VASP's force constants, with our own sum, agreed within 3% in two cells.", "cautions": ["Some of these results are doubtful; see the notes after them."], "at_300_k_w_per_m_k": 0.818, "its_standard_error_over_the_cells": 0.01, "by_cell_at_300_k_w_per_m_k": {"1": 0.823, "2": 0.818, "3": 0.857, "4": 0.798, "5": 0.783, "6": 0.83}, "thermal_diffusivity_at_300_k_mm2_per_s": 0.351, "by_temperature_w_per_m_k": {"100 K": 0.401, "150 K": 0.56, "200 K": 0.677, "250 K": 0.76, "300 K": 0.818, "400 K": 0.891, "500 K": 0.931, "600 K": 0.955}, "notes_on_the_results": {"cautions": ["In cell 3, some interpolated modes away from Γ are imaginary, and are left out."]}}, "minimum_thermal_conductivity": {"method": "Cahill and Pohl's formula, for comparison, with the speeds of sound from Voigt's averages of VASP's r²SCAN+rVV10 elastic constants. For those a learned potential proposed how the ions follow a strain.", "known_error": "For about 75 oxides and nitrides, the value at 300 K was a median 1.0 times the measured one, and 0.7 to 1.6 for eight in ten. Such cells' Young's moduli average about a fifth under the measured ones, so the speeds are probably a tenth low.", "longitudinal_and_transverse_speeds_km_per_s": [5.34, 2.83], "at_300_k_w_per_m_k": 0.96, "at_high_temperature_w_per_m_k": 1.1}, "thermodynamics": {"method": "Our harmonic sums over the same r²SCAN+rVV10 modes of our DFT code, at constant volume.", "known_error": "They weren't checked against measurements. They leave out anharmonicity, expansion, the glass transition and the configurational entropy.", "heat_capacity_j_per_g_k": {"100 K": 0.163, "150 K": 0.245, "200 K": 0.308, "250 K": 0.356, "300 K": 0.39, "400 K": 0.434, "500 K": 0.459, "600 K": 0.474}, "vibrational_entropy_at_300_k_j_per_k_and_mole_of_atoms": 20.1, "zero_point_energy_mev_per_atom": 67.7}, "vibrations": {"method": "Our sums over the same harmonic r²SCAN+rVV10 modes and Allen–Feldman diffusivities of our DFT code, with the cells pooled. A participation ratio is 1 where all atoms share a mode's energy equally.", "known_error": "They weren't checked against measurements. In four cells of various glasses, VASP's wavenumbers agreed within about 5 cm⁻¹ (root mean square). So small a cell describes the lowest band poorly, and overstates a localised mode's participation ratio.", "columns": ["per cent of the modes", "their mean diffusivity in mm²/s", "per cent of the conductivity at 300 K", "their mean participation ratio at Γ", "per cent of the infrared intensity at Γ, by the Born charges of every cell"], "by_wavenumber_per_cm": {"0 to 50": [1.7, 0.873, 5.6, 0.13, 0.1], "50 to 100": [7.8, 0.489, 14.2, 0.2, 1.4], "100 to 150": [9.7, 0.409, 14.5, 0.27, 2.4], "150 to 200": [8.8, 0.357, 11.1, 0.37, 4.6], "200 to 250": [8.5, 0.313, 9.1, 0.41, 7.7], "250 to 300": [7.8, 0.299, 7.6, 0.4, 9.5], "300 to 350": [7.8, 0.316, 7.6, 0.39, 13.8], "350 to 400": [7.5, 0.328, 7.1, 0.39, 10.5], "400 to 450": [7.1, 0.319, 6.1, 0.37, 10.6], "450 to 500": [6.7, 0.308, 5.1, 0.34, 9.4], "500 to 550": [5.7, 0.3, 3.9, 0.31, 7.4], "550 to 600": [4.5, 0.297, 2.8, 0.29, 6.0], "600 to 650": [3.8, 0.285, 2.0, 0.27, 4.0], "650 to 700": [3.4, 0.251, 1.5, 0.23, 2.7], "700 to 750": [3.1, 0.206, 1.0, 0.17, 3.0], "750 to 800": [2.6, 0.152, 0.5, 0.12, 2.5], "800 to 850": [1.8, 0.126, 0.3, 0.08, 2.0], "850 to 900": [1.2, 0.101, 0.1, 0.06, 1.8], "900 to 950": [0.3, 0.054, 0.0, 0.03, 0.5], "950 to 1000": [0.1, 0.027, 0.0, 0.05, 0.1]}}, "dielectric_response": {"method": "Perturbation theory in r²SCAN+rVV10 by our DFT code, on a shifted 2×2×2 mesh, with the ions' part from the harmonic modes at Γ. One soft mode can dominate that part in a cell, so these are medians over every cell.", "known_error": "These weren't themselves checked against measurements. In 356 oxide cells both constants were a median 2% above those of a method in VASP, whose static constant erred by about 25% against measured oxides. That one was 1.6 to 1.8 times too high for five of nine films with much La or Zr, and only 0.4 to 0.6 of the four highest measured constants, those of Nb₂O₅, SrTa₂O₆, LaLuO₃ and a bismuth borate.", "electronic_dielectric_constant": 4.05, "static_dielectric_constant": 20.0, "mean_born_charges_e": {"Al": 2.85, "Hf": 4.9, "La": 4.19, "O": -2.41, "Zr": 4.86}}, "run_times": ["r²SCAN+rVV10 relaxation, perturbation theory with a field and Allen–Feldman sums in our DFT code, 6 runs (98 to 104 atoms): 521 to 711 s each on 16 vCPUs (AMD EPYC)."]}